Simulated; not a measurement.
{"formula": "C14H10N2Se", "space_group": "C2/c", "property": "Bader charges", "method": {"name": "r²SCAN+rVV10, with Bader's analysis of the density", "program": "our DFT code", "known_error": "In our tests on over 100 crystals, our DFT code's and VASP's mean charges of an element differed by 0.01 e in the median, and by about 0.3 e at most, in perchlorates, where our DFT code's match a calculation with all the electrons."}, "notes": ["Sites are numbered by element in the order of the structure's list, and are given only where an element's atoms differ by 0.05 e or more.", "A Bader charge is not an oxidation state: in a salt it's usually smaller, and in an alloy it also counts how the atoms share the space.", "Our own script averages the atoms' charges, and gives any maximum of the density on a bond between two like atoms of a non-metal or metalloid to those atoms.", "The remaining notes are on the crystal's structure and ground state.", "In a crystal of molecules, the gap in r²SCAN+rVV10 was typically 35 to 45% narrower than by G₀W₀ in our tests."], "values": {"mean_charges_e": {"C": 0.03, "H": 0.06, "N": -0.74, "Se": 0.48}, "charges_of_unlike_sites_e": {"C1": 0.4, "C2": 0.01, "C3": -0.04, "C4": -0.02, "C5": -0.04, "C6": -0.04, "C7": -0.05, "H1": 0.07, "H2": 0.09, "H3": 0.06, "H4": 0.04, "H5": 0.04}, "mean_basin_volumes_Å3": {"C": 10.7, "H": 6.3, "N": 14.7, "Se": 25.5}}, "structure": {"cell": {"a": 26.916, "b": 5.715, "c": 7.145, "beta": 102.81}, "sites": [["C", "8f", 0.0449, 0.1605, 0.3378], ["C", "8f", 0.0978, 0.1998, 0.4359], ["C", "8f", 0.1129, 0.4111, 0.5308], ["C", "8f", 0.1343, 0.0264, 0.4329], ["C", "8f", 0.1633, 0.447, 0.6236], ["C", "8f", 0.1848, 0.0652, 0.5229], ["C", "8f", 0.1995, 0.2744, 0.6193], ["H", "8f", 0.0849, 0.4525, 0.0327], ["H", "8f", 0.1229, 0.1352, 0.8564], ["H", "8f", 0.1741, 0.39, 0.1993], ["H", "8f", 0.213, 0.0683, 0.0157], ["H", "8f", 0.2391, 0.3033, 0.6889], ["N", "8f", 0.0246, 0.0464, 0.7973], ["Se", "4e", 0, 0.408, 0.25]], "relaxed_in": "r²SCAN+rVV10", "starting_structure": "a measured one from the Crystallography Open Database"}, "ground_state": {"method": "r²SCAN+rVV10", "program": "our DFT code", "energy_above_hull_meV_per_atom": 239, "magnetic_order": "none"}, "run_times": {"this_property": ["Our DFT code, r²SCAN+rVV10 single point with Bader charges (54 atoms, 80 k-points): 40 s on 16 vCPUs (Intel Xeon)."]}}